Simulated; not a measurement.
{"formula": "Pt3GaSi2", "space_group": "P2_1/m", "property": "orbital make-up of the electronic states", "method": {"name": "r²SCAN, with Löwdin's projections of the states", "program": "our DFT code", "known_error": "In our tests on 61 crystals, our DFT code and VASP agreed within 0.05 eV on a centre and 1 point on a share nine times in ten, but another choice of orbitals often changes a share by 10 to 60% of itself, and typically moves a centre by 0.1 eV, or by 0.3 for an early metal's d and 0.7 for a metal's p."}, "notes": ["Our DFT code projects the states on free atoms' orbitals, made orthogonal by Löwdin's method, and our own script averages over energy, so counts and shares are approximate.", "A shell's centre is the mean energy of the middle 80% of its filled states, over all its element's atoms, and its marks are the means around their 10% and 90% points. Its count includes its share of the bonds, so a formally empty shell has one too.", "Energies are from the Fermi level, and states are counted down to −12 eV, or −17 for Ga 4s, Ga 4p and Si 3p. A shell may have gaps between its marks, so its centre is a mean and needn't be a level. Weight in a distant band can pull a mark far out, and the centre too.", "Densities of states are of both spins, and are converged to about 5%, except beside narrow peaks and in dips. Those at the Fermi level are averaged over about 0.1 eV, so beside a steep edge they take in its tail.", "The rest of the states lies in shells that aren't named, such as most elements' outer s, or in no orbital, as between the atoms. Most metals' empty p shells aren't projected on, so their neighbours' counts and shares take in part of that weight.", "These states are calculated without spin–orbit coupling, which would split Pt 5d."], "values": {"filled_shells": {"Pt 5d": {"electrons_per_atom": 9.0, "centre_eV": -4.31, "lower_mark_eV": -6.8, "upper_mark_eV": -2.1}, "Ga 4s": {"electrons_per_atom": 1.2, "centre_eV": -7.02, "lower_mark_eV": -9.9, "upper_mark_eV": -1.5}, "Ga 4p": {"electrons_per_atom": 2.1, "centre_eV": -4.41, "lower_mark_eV": -9.0, "upper_mark_eV": -1.0}, "Si 3p": {"electrons_per_atom": 2.7, "centre_eV": -4.84, "lower_mark_eV": -8.7, "upper_mark_eV": -1.0}}, "states_at_the_fermi_level_per_eV_per_atom": 0.22, "mean_states_per_eV_per_atom_in_ranges_from_the_fermi_level": {"−1.5 to 0 eV": 0.35, "−0.3 to 0 eV": 0.23, "0 to 0.3 eV": 0.23, "0 to 1.5 eV": 0.26}, "shares_at_the_fermi_level_percent": {"Pt 5d": 31, "Si 3p": 30, "Ga 4p": 15, "Ga 4s": 5, "the rest": 20}, "states_at_the_fermi_level_per_eV_per_atom_of_its_element": {"Pt 5d": 0.13, "Ga 4s": 0.06, "Ga 4p": 0.2, "Si 3p": 0.2}}, "structure": {"cell": {"a": 6.063, "b": 3.527, "c": 8.804, "beta": 102.37}, "sites": [["Pt", "2e", 0.0867, 0.25, 0.154], ["Pt", "2e", 0.3129, 0.25, 0.8277], ["Pt", "2e", 0.3188, 0.25, 0.5029], ["Ga", "2e", 0.9554, 0.25, 0.6204], ["Si", "2e", 0.502, 0.25, 0.2886], ["Si", "2e", 0.7086, 0.25, 0.9633]], "relaxed_in": "r²SCAN", "starting_structure": "a calculated one from the Alexandria database"}, "ground_state": {"method": "r²SCAN", "program": "our DFT code", "energy_above_hull_meV_per_atom": 106, "magnetic_order": "none"}, "notes_on_the_results": {"notes": ["Within 1.5 eV of the Fermi level the density of states, per eV and atom and averaged over about 0.1 eV, is highest (0.53) at −1.40 eV. Within 1.5 eV of the Fermi level it is lowest (0.19) at +1.45 eV."]}, "run_times": {"this_property": ["Our DFT code, r²SCAN single point with density of states (12 atoms, 240 k-points, 1,672-point k-mesh for the density of states): 29 s on 16 vCPUs (AMD EPYC)."]}}